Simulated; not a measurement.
{"formula": "TaCrGa", "space_group": "Imma", "property": "magnetic ground state among collinear orders", "method": {"name": "r²SCAN", "program": "dft", "known_error": "On metals of V to Ni other than oxides and halides in our tests, it told rightly whether a magnet has a net moment or is an antiferromagnet in 82 of 96, made strong magnets' net moments 14% too large on average, and gave moments to 13 of 22 that have no magnetic order. Its competing phases and elements may have used any of our builds. Put on one zero, their energies agreed within 0.13 meV per atom in nine of ten, but about one magnetic run in fifty ended in another state."}, "notes": ["The moments are spins alone, and a site's is that within a sphere whose radius is about 0.4 of its atom's shortest bond.", "The values with spin–orbit coupling rest on a further run, with no atom moved and the spins started along c. All the others leave it out.", "r²SCAN puts the magnetic metals Cr, Fe and Co too low in energy beside many of their compounds, so one that has been made can seem unstable, most of all where that element is among its competing phases.", "Plain r²SCAN's moments in the antiferromagnetic metals that we tested were about right where the measured ones are large, but 1 to 2 μB too high where those are about 2 μB or less. Plain r²SCAN also gives moments, small or large, to many metals that have no magnetic order."], "caution": "Some of these results are doubtful; see the notes after them.", "values": {"magnetic_order": "antiferromagnetic", "kind_of_order_is_decided_in_this_method": true, "net_moment_μB_per_formula_unit": 0.0, "site_moments_μB": {"Cr": [2.24, -2.24]}, "with_spin_orbit": {"sizes_of_spin_moments_μB": {"Cr": 2.25}}, "without_it_on_the_same_k_points": {"sizes_of_spin_moments_μB": {"Cr": 2.24}}, "list_of_orders": [{"order": "the ground state's order (spins opposed in all of the Cr–Cr pairs at 2.44 Å and none at 4.31 Å)", "energy_meV_per_magnetic_atom": -110}, {"order": "spins opposed in all of the Cr–Cr pairs at 2.44 Å and 1/4 at 4.31 Å", "energy_meV_per_magnetic_atom": -76}, {"order": "spins opposed in all of the Cr–Cr pairs at 2.44 Å and half at 4.31 Å", "energy_meV_per_magnetic_atom": -45}, {"order": "parallel spins (0.2 μB on Cr)", "energy_meV_per_magnetic_atom": 0}]}, "structure": {"cell": {"a": 4.926, "b": 5.096, "c": 7.099}, "sites": [["Ta", "4e", 0, 0.25, 0.629], ["Cr", "4c", 0.25, 0.25, 0.25], ["Ga", "4a", 0, 0, 0]], "relaxed_in": "r²SCAN", "starting_structure": "a calculated one from the Alexandria database"}, "ground_state": {"method": "r²SCAN", "program": "dft", "energy_above_hull_meV_per_atom": 77}, "notes_on_the_results": {"notes": ["By their coarse meshes of k-points, the list's energies can be several meV off.", "Spins are opposed in all of the Cr–Cr pairs at 2.46 Å. The spins form alternating (100) layers, 2.5 Å apart.", "This is the lowest state found from 17 collinear starts. The list's distances and energies, per Cr, are from rougher runs with fewer k-points, on the structure relaxed from parallel spins. With the two compared states relaxed and with the full k-points, this state lies 153 meV per Cr below parallel spins. The list leaves out further states, from +1.2 up."]}}